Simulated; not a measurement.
{"formula": "Be2C", "space_group": "Fm-3m", "property": "point defect", "of": {"defect": "interstitial Be"}, "method": {"name": "DD-RSH-CAM supercell at one k-point, with the atoms held where r²SCAN left them after a search in PBEsol, and corrected for its size", "program": "VASP 6.6.1, with our DFT code for the band gap and the permittivities, and pydefect 0.10.1 for the correction"}, "notes": ["Charges from +2 to 0 were calculated, in a supercell of 108 atoms whose images lie 9.7 Å apart. There, at one mean-value k-point, away from Γ, VASP relaxed four defect structures with PBEsol, and then, with r²SCAN, the best at each charge that the defect held. A relaxation stops, often at its first step in the second functional, once it is predicted to gain under 4 meV more in the first or 8 meV in the second, and that gain is counted. One that runs out of steps may have up to 50 meV left. The size correction (after Kumagai and Oba) uses a static permittivity of 14.5.", "Only the nearest neighbours are listed, so longer bonds may be left out.", "A shallow level's depth isn't the hybrid's own, since the model takes its mass and permittivity from the study in r²SCAN.", "The remaining notes are on the crystal's structure and ground state.", "The gap in r²SCAN is typically 20 to 30% too narrow, by our tests."], "caution": "Some of these results are doubtful; see the notes after them.", "values": {"host_band_gap_eV": 2.07, "stable_charges": [2, 1, 0], "further_charges_may_be_stable": true, "transition_levels": [{"charges": "+2/+1", "above_valence_band_eV": 2.0, "below_conduction_band_eV": 0.08, "kind": "shallow donor"}, {"charges": "+1/0", "above_valence_band_eV": 2.05, "below_conduction_band_eV": 0.02, "kind": "shallow donor"}]}, "structure": {"cell": {"a": 4.321}, "sites": [["Be", "8c", 0.25, 0.25, 0.25], ["C", "4a", 0, 0, 0]], "relaxed_in": "r²SCAN", "starting_structure": "a measured one from the Crystallography Open Database"}, "ground_state": {"method": "r²SCAN", "program": "our DFT code", "energy_above_hull_meV_per_atom": 0, "magnetic_order": "none"}, "notes_on_the_results": {"notes": ["VASP then ran DD-RSH-CAM on two of the defect's structures and on the perfect cell, with the atoms held. Those are the states that were stable in r²SCAN or might become so, and the hybrid hasn't tested any other charge. The valence-band top is the perfect cell's highest level, moved by r²SCAN's step from its k-point to the true top, and the gap of 2.1 eV is DD-RSH-CAM's by our DFT code. DD-RSH-CAM's share of exact exchange falls from 100% at short range to 15% at long range, which is the inverse of the crystal's electronic permittivity, and is half way between at 0.3 Å.", "As the Fermi level rises through the gap, the defect's charge goes from +2 to +1, then 0. (+2/+1) is shallow: no deeper state of its electron was found, and a hydrogen-like model with a calculated band mass of 0.29 free-electron masses binds it by roughly 0.076 eV. (+1/0) is shallow: no deeper state of its electron was found, and a hydrogen-like model with a calculated band mass of 0.29 free-electron masses binds it by roughly 0.019 eV. No negative state was found to be stable in the gap.", "Counting from the valence-band top, the study from r²SCAN's energies, in HSE06's gap of 1.9 eV, has (+2/+1) shallow, about 0.076 eV from the conduction-band bottom by a hydrogen-like model; (+1/0) shallow, about 0.019 eV from the conduction-band bottom by a hydrogen-like model.", "At a charge of +2, it has 8 Be at 1.98 to 2.01 Å and 6 C at 2.10 to 2.14 Å.", "In DD-RSH-CAM some of the charge is in a band at a charge of +1, so that state is left out.", "No run was made at a negative charge, since the search stops where PBEsol shows no level of the defect's own for more electrons, so such a state isn't ruled out.", "These further numbers aren't settled. A state at a charge of +1 isn't counted, since some of the charge is in a band. If it is counted, then by DD-RSH-CAM's own states, at +2 and +1, (+2/+1) lies 0.03 eV below the conduction-band bottom. The energy of so spread an electron depends on the cell. At its one k-point, the perfect crystal's lowest empty level lies 0.80 eV above the conduction-band bottom, and the electron gains up to 0.31 eV by exchange with itself."], "on_the_method": {"known_error": "This sort of defect wasn't checked systematically, but donors' levels deeper than 0.1 eV were 0.4 eV from measured ones on average, and anion vacancies' 0.2 eV."}}, "run_times": {"this_property": ["Our DFT code, r²SCAN DFPT permittivity and Born charges with their ground state (3 atoms, 432 k-points, further k-points of its own for the field's response): 7 s on 4 vCPUs (AMD EPYC).", "Our DFT code, RPA@r²SCAN dielectric matrix at one q-point with its ground state (3 atoms, 3×3×3 k-mesh, 181 empty bands, 150 eV screening cutoff): 1 s on 4 vCPUs (Intel Xeon).", "Our DFT code, DD-RSH-CAM single point (3 atoms, 432 k-points): 3 s on 16 vCPUs (AMD EPYC).", "Our DFT code, DD-RSH-CAM's screened stand-in single point with band energies (3 atoms, 432 k-points, bands at 1 k-point): 4 s on 16 vCPUs (AMD EPYC).", "Our DFT code, r²SCAN single point (3 atoms, 432 k-points): 4 s on 4 vCPUs (AMD EPYC).", "Our DFT code, HSE06 single point with band energies (3 atoms, 432 k-points, bands at 1 k-point): 5 s on 16 vCPUs (AMD EPYC).", "Our DFT code, r²SCAN single point with band energies (3 atoms, 10×10×10 k-mesh, bands at 4 k-points): 4 s on 4 vCPUs (AMD EPYC).", "Our DFT code, r²SCAN DFPT Γ-point phonons, permittivity and Born charges with their ground state (3 atoms, 432 k-points, further k-points of its own for the field's response): 6 s on 4 vCPUs (AMD EPYC).", "pydefect, finite-size charge corrections, 7 runs: 2 to 3 s each on 4 vCPUs, summing to 15 s.", "Its runs, timed or not, include those on the perfect crystal, and the semilocal search for the defect's structures."]}}